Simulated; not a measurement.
{"formula": "ZnSeO3", "space_group": "Pnma", "property": "point defect", "of": {"defect": "Li on Zn's site"}, "method": {"name": "DD-RSH-CAM supercell at one k-point, with the atoms held where r²SCAN left them after a search in PBEsol, and corrected for its size", "program": "VASP 6.6.1, with our DFT code for the band gap and the permittivities, and pydefect 0.10.1 for the correction", "known_error": "Four deep acceptors' levels were 0.4 to 1.2 eV deeper than measured."}, "notes": ["Charges from +3 to −1 were calculated, in a supercell of 80 atoms whose images lie 10.1 Å apart. There, at one mean-value k-point, away from Γ, VASP relaxed 15 defect structures with PBEsol, and then, with r²SCAN, the best at each charge that the defect held. A relaxation stops, often at its first step in the second functional, once it is predicted to gain under 4 meV more in the first or 8 meV in the second, and that gain is counted. One that runs out of steps may have up to 50 meV left. The size correction (after Kumagai and Oba) uses a static permittivity of 10 to 21 by axis.", "This Li has no valence electron left to give once the defect's charge is −1, so at +1 the further holes are on the host's atoms. Only the nearest neighbours are listed, so longer bonds may be left out.", "The remaining notes are on the crystal's structure and ground state.", "A real form can lie above another if it is made at high pressure or temperature. DFT can also misrank two forms, as r²SCAN puts rutile above anatase, and hcp Co above bcc.", "The gap in r²SCAN is typically 20 to 30% too narrow, by our tests."], "caution": "Some of these results are doubtful; see the notes after them.", "structure": {"cell": {"a": 5.929, "b": 7.661, "c": 5.046}, "sites": [["Zn", "4a", 0, 0, 0], ["Se", "4c", 0.0271, 0.25, 0.484], ["O", "4c", 0.0743, 0.25, 0.8203], ["O", "8d", 0.1878, 0.0777, 0.3679]], "relaxed_in": "r²SCAN", "starting_structure": "a calculated one from the Materials Project"}, "values": {"host_band_gap_eV": 6.33, "stable_charges": [1, 0, -1], "further_charges_may_be_stable": true, "transition_levels": [{"charges": "+1/0", "above_valence_band_eV": 0.45, "below_conduction_band_eV": 5.88}, {"charges": "0/-1", "above_valence_band_eV": 1.17, "below_conduction_band_eV": 5.15}]}, "ground_state": {"method": "r²SCAN", "program": "our DFT code", "energy_above_hull_meV_per_atom": 44, "magnetic_order": "none"}, "notes_on_the_results": {"notes": ["VASP then ran DD-RSH-CAM on three of the defect's structures and on the perfect cell, with the atoms held. Those are the states that were stable in r²SCAN or might become so, and the hybrid hasn't tested any other charge. The valence-band top is the perfect cell's highest level, moved by r²SCAN's step from its k-point to the true top, and the gap of 6.3 eV is DD-RSH-CAM's by our DFT code. DD-RSH-CAM's share of exact exchange falls from 100% at short range to 24% at long range, which is the inverse of the crystal's electronic permittivity, and is half way between at 0.3 Å.", "As the Fermi level rises through the gap, the defect's charge goes from +1 to 0, then −1. (+1/0) lies 0.45 eV above the valence-band top and 5.88 eV below the conduction-band bottom. (0/−1) lies 1.17 eV above the valence-band top and 5.15 eV below the conduction-band bottom.", "Counting from the valence-band top, the study from r²SCAN's energies, in HSE06's gap of 5.2 eV, has (0/−1) at 0.81 eV. That puts (0/−1) 4.37 eV below HSE06's conduction-band bottom. That study's energy at a charge of 0 isn't plain r²SCAN's, whose self-interaction tends to spread a carrier. The trapped hole's energy is taken from its orbital, as calculated in the same structure without that carrier.", "At a charge of −1, it has 6 O at 2.09 to 2.35 Å, where Zn had 6 O at 2.06 to 2.25 Å. At a charge of 0, with one unpaired electron and 83% of the atoms' spin on three O and one Se, it has 6 O at 2.09 to 2.33 Å, where Zn had 6 O at 2.06 to 2.25 Å. At a charge of +1, it has 5 O at 1.95 to 2.19 Å, where Zn had 6 O at 2.06 to 2.25 Å (of which 1 O is now 2.54 Å away), and lies 0.3 Å off the site, and 2 O atoms have moved 0.6 to 0.8 Å off their sites, and two O have formed a bond of 1.47 Å.", "At a charge of +1, DD-RSH-CAM leaves a force of 2.4 eV/Å, net of any in the perfect cell, on an atom, so that state might gain up to some tenths of an eV by relaxing. With self-interaction taken out, the study in r²SCAN traps a hole 0.81 eV from the valence-band top, at a charge of 0. Methods can differ by half an eV or more on such a carrier, even on one structure.", "No starting structure put a second hole into the first one's distortion, so a state with two may lie lower than any here, which would deepen its level or add one.", "In the study in r²SCAN, the last hole at a charge of +1 is bound hardly more deeply, if at all, than one that traps itself in the perfect crystal, which gains 0.47 eV with its self-interaction avoided. So it may belong or pass to the host, and that charge may not be stable. In our tests on nine oxides of Zn, Cd or main-group metals, DD-RSH-CAM's gap was always wider than the measured one, by 0.7 eV on average. So this gap may be too wide, and levels may lie nearer one edge or both than is given.", "The remaining notes are on the crystal's structure and ground state.", "The crystal lies 44 meV per atom above another structure of this formula, a measured one (COD 9017370) in space group Pbca."]}, "run_times": {"this_property": ["Our DFT code, r²SCAN DFPT permittivity and Born charges with their ground state (20 atoms, 54 k-points, further k-points of its own for the field's response): 12 s on 16 vCPUs (AMD EPYC).", "Our DFT code, RPA@r²SCAN dielectric matrix at one q-point with its ground state (20 atoms, 2 k-points, 956 empty bands, 150 eV screening cutoff): 16 s on 16 vCPUs (Intel Xeon).", "Our DFT code, DD-RSH-CAM single point (20 atoms, 24 k-points): 48 s on 16 vCPUs (Intel Xeon).", "Our DFT code, DD-RSH-CAM's screened stand-in single point with band energies (20 atoms, 24 k-points, bands at 3 k-points): 94 s on 16 vCPUs (Intel Xeon).", "Our DFT code, r²SCAN single point (20 atoms, 54 k-points): 9 s on 4 vCPUs (Intel Xeon 6975P-C).", "Our DFT code, HSE06 single point with band energies (20 atoms, 24 k-points, bands at 3 k-points): 77 s on 16 vCPUs (Intel Xeon).", "Our DFT code, r²SCAN single point with band energies (20 atoms, 96 k-points, bands at 4 k-points): 12 s on 4 vCPUs (Intel Xeon).", "Our DFT code, r²SCAN DFPT Γ-point phonons, permittivity and Born charges with their ground state (20 atoms, 54 k-points, further k-points of its own for the field's response): 56 s on 16 vCPUs (AMD EPYC).", "pydefect, finite-size charge corrections, 26 runs: 2 to 3 s each on 4 vCPUs (AMD EPYC), summing to 67 s.", "Its runs, timed or not, include those on the perfect crystal, and the semilocal search for the defect's structures."]}}